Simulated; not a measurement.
{"formula": "Pd3CuAs", "space_group": "P2_1/m", "property": "electric field gradients and quadrupole couplings", "method": {"name": "r²SCAN", "program": "dft", "known_error": "In our tests on 74 crystals, 83 quadrupole couplings of various elements lay typically 10% from the measured ones, and within 25% four times in five, though small ones can be far off."}, "notes": ["The gradients are for atoms at rest. Vzz is the tensor's principal value of largest size. A coupling is the size of eQVzz/h, for the isotope's tabulated quadrupole moment Q (Stone, IAEA, INDC(NDS)-0833, 2021). A site's number counts its element's sites in the structure's order."], "caution": "Some of these results are doubtful; see the notes after them.", "structure": {"cell": {"a": 5.428, "b": 4.192, "c": 6.682, "beta": 106.43}, "sites": [["Pd", "2e", 0.1766, 0.25, 0.0328], ["Pd", "2e", 0.3292, 0.25, 0.4683], ["Pd", "2e", 0.7803, 0.25, 0.2774], ["Cu", "2e", 0.5406, 0.25, 0.8706], ["As", "2e", 0.874, 0.25, 0.689]], "relaxed_in": "r²SCAN", "starting_structure": "a calculated one from the Alexandria database"}, "values": {"sites": {"Pd1": {"Vzz_1e21_V_per_m2": null}, "Pd2": {"Vzz_1e21_V_per_m2": null}, "Pd3": {"Vzz_1e21_V_per_m2": null}, "Cu": {"Vzz_1e21_V_per_m2": 3.09, "asymmetry": 0.26, "Vzz_axis": "along its bonds to As and Pd", "isotope": "63Cu", "quadrupole_coupling_size_MHz": 16.4, "highest_NQR_line_MHz": 8.3}, "As": {"Vzz_1e21_V_per_m2": 7.58, "asymmetry": 0.54, "isotope": "75As", "quadrupole_coupling_size_MHz": 57.0, "highest_NQR_line_MHz": 29.9}}}, "ground_state": {"method": "r²SCAN", "program": "dft", "energy_above_hull_meV_per_atom": 65, "magnetic_order": "none"}, "notes_on_the_results": {"notes": ["In 10²¹ V/m², Vzz comes out as +3.46 (asymmetry 0.14) at Pd1, −2.92 (asymmetry 0.09) at Pd2 and −1.0 (asymmetry 0.19) at Pd3. That isn't given as a value, since it's what is left of large parts that cancel, on which our codes have disagreed.", "By Löwdin's projections, Cu's d orbitals hold 9.75 electrons, and dxy + dx²−y² − (dxz + dyz)/2 − dz² is +0.08, with z along the axis of Vzz. These counts move charge from anions to cations, so they compare only between sites with like neighbours, and to about 0.03 electron. A positive imbalance makes Vzz more positive, but uneven p orbitals, which aren't counted, often outweigh it.", "At As, a coarser mesh of k-points may change the gradient by up to a quarter, or by 0.04 × 10²¹ V/m² where it is small."]}, "run_times": {"this_property": ["r²SCAN single point with electric field gradients, 2 runs (10 atoms): 25 s (1,260 k-points) and 86 s (2,688 k-points) on 16 vCPUs (AMD EPYC).", "r²SCAN single point (10 atoms, 588 k-points): 22 s on 16 vCPUs (AMD EPYC).", "Together these used 35 vCPU-minutes."]}}